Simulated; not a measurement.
{"formula": "Cd4SeS3", "space_group": "R3m", "property": "point defect", "of": {"defect": "In on Cd's site", "site": ["Cd", "3a", 0, 0, 0]}, "method": {"name": "r²SCAN+rVV10 supercell at one k-point, searched from several starting structures in PBEsol, corrected for its size, and set against HSE06's band edges", "program": "VASP 6.6.1, with our DFT code for the band edges and the permittivity, and pydefect 0.10.1 for the correction", "known_error": "Twenty donors' levels were 0.15 eV from measured ones on average, but the seven deeper than 0.1 eV were 0.4 off and the worst 1.4; formation energies were 0.5 eV off for Schottky and Frenkel pairs, nearly all in halides, and a like calculation of neutral oxygen vacancies was 0.8 eV off."}, "notes": ["Only the nearest neighbours are listed, so longer bonds may be left out.", "The remaining notes are on the crystal's structure and ground state.", "The gap in r²SCAN+rVV10 is typically 20 to 30% too narrow, by our tests."], "caution": "Some of these results are doubtful; see the notes after them.", "structure": {"cell": {"a": 4.179, "c": 40.993}, "sites": [["Cd", "3a", 0, 0, 0], ["Cd", "3a", 0, 0, 0.2447], ["Cd", "3a", 0, 0, 0.4964], ["Cd", "3a", 0, 0, 0.7481], ["Se", "3a", 0, 0, 0.3091], ["S", "3a", 0, 0, 0.0617], ["S", "3a", 0, 0, 0.5582], ["S", "3a", 0, 0, 0.8099]], "relaxed_in": "r²SCAN+rVV10", "starting_structure": "a calculated one from the Alexandria database"}, "values": {"host_band_gap_eV": 1.71, "stable_charges": [1, 0], "transition_levels": [{"charges": "+1/0", "above_valence_band_eV": 1.69, "below_conduction_band_eV": 0.02, "kind": "shallow donor"}], "formation_energy_with_fermi_level_at_valence_band_top_eV": {"+1": -1.38, "0": 0.31}, "formation_energy_with_fermi_level_in_mid_gap_eV": -0.52, "growth_for_these_energies": {"favours_the_defect": "most", "chemical_potentials_from_elements_at_0_K_eV": {"In": 0.0, "Cd": -0.14}, "in_equilibrium_with": ["the phases into which the crystal would decompose, in its place", "solid CdS from the Materials Project", "solid InSe from the Materials Project"]}}, "ground_state": {"method": "r²SCAN+rVV10", "program": "our DFT code", "energy_above_hull_meV_per_atom": 7, "magnetic_order": "none"}, "notes_on_the_results": {"notes": ["Charges from +1 to −1 were calculated, in a supercell of 56 atoms whose images lie 11.1 Å apart. There, at one mean-value k-point, away from Γ, VASP relaxed eleven defect structures with PBEsol, and then, with r²SCAN+rVV10, the best at each charge that the defect held. A relaxation stops, often at its first step in the second functional, once it is predicted to gain under 4 meV more in the first or 8 meV in the second, and that gain is counted. One that runs out of steps may have up to 50 meV left. The size correction (after Kumagai and Oba) uses a static permittivity of 9.2. Of three sites it is on the one that is lowest at a charge of +1, by 0.15 and 0.17 eV in PBEsol. Its other charges were started only there, and on another site its levels may differ. Of the four sites that Cd has, only three were calculated.", "Aligned by the mean electrostatic potential, HSE06's valence-band top lies 0.31 eV below r²SCAN+rVV10's, and its conduction-band bottom 0.26 eV above r²SCAN+rVV10's, whose gap is 1.15 eV with the supercell's settings. Unless it is said below, a deep level stays put while those edges move, so its depth changes by that edge's shift.", "The level (+1/0) is shallow: no deeper state of its electron was found by a search that began in PBEsol, and a hydrogen-like model with a calculated band mass of 0.15 free-electron masses binds it by roughly 0.024 eV.", "At a charge of +1, it has 1 S at 2.48 Å and 3 Se at 2.55 Å, where Cd had 1 S at 2.53 Å and 3 Se at 2.61 Å.", "These energies put the crystal 7 meV per atom above its competing phases of other formulas, which is within the functional's error, so it is taken as level with them, which narrows the chemical potentials' range or fixes them.", "At a charge of −1 the extra electrons spread widely from each of the search's usual starting structures that settled in PBEsol, whose conduction band lies too low. So four distorted starting structures were relaxed again at a k-point where that band lies 0.64 eV higher. The lowest structure that kept those electrons localised was relaxed in r²SCAN+rVV10 at the usual k-point, and kept them there too.", "With the Fermi level at the valence-band top, the formation energy is 3.27 eV at a charge of −1. By these runs that charge is never stable, and in a larger cell the defect may not keep it.", "With the Fermi level less than 1.38 eV above the valence-band top its energy is below zero, so it would form until it had pushed the Fermi level back.", "The remaining notes are on the crystal's structure and ground state.", "Another structure of this formula, one from Alexandria in space group Pmn2_1, lies 5 meV per atom below the crystal."]}, "run_times": {"this_property": ["Our DFT code, r²SCAN single point, 2 runs (8 atoms): 6 s (64 k-points) and 13 s (196 k-points) on 4 vCPUs (AMD EPYC).", "Our DFT code, r²SCAN single point with band energies, 3 runs (8 atoms): from 8 s (64 k-points, bands at 7 k-points) to 15 s (64 k-points, bands at 41 k-points) on 4 vCPUs (AMD EPYC), summing to 33 s.", "Our DFT code, HSE06 single point (8 atoms, 100 k-points): 40 s on 16 vCPUs (AMD EPYC).", "Our DFT code, r²SCAN DFPT Γ-point phonons, permittivity and Born charges with their ground state (8 atoms, 128 k-points, 432-point k-mesh for the density and further k-points of its own for the field's response): 83 s on 16 vCPUs (AMD EPYC).", "pydefect, finite-size charge corrections, 14 runs: 1 to 3 s each on 4 vCPUs (AMD EPYC), summing to 28 s.", "Its runs, timed or not, include those on the perfect crystal, and any on an element, but not those behind its hull of competing phases."]}}